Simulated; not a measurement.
{"formula": "Sc6As2Te3S", "space_group": "C2/m", "property": "optical response and colour of a metal", "method": {"name": "r²SCAN", "program": "dft", "known_error": "In our tests on 21 metals, its reflectance near 633 nm missed the measured one by 4 percentage points in the median, but by 19 to 28 in copper, TiN and AuAl₂, and in an earlier test by 38 in VN."}, "notes": ["The spectrum is that of independent particles, without local fields or spin–orbit coupling. The free electrons' damping isn't calculated, but taken as 0.1 eV. The transitions between bands are smeared by 0.1 eV, and their lifetimes, which would smooth peaks and dips, are left out.", "A reflectance is a flat surface's at normal incidence, and the colour is that of its mirror reflection in daylight. They and ε are means over polarisations. The film is free-standing and has that mean ε, and the sunlight is AM1.5G. The sphere is far smaller than the wavelength, and a value for a range is a mean over photon energy. The dip is the lowest clear local minimum from 390 to 750 nm, and its place is only rough.", "The lowest plasmon is taken as the first energy at which ε₁ rises through zero with an ε₂ under 2, or under 5 if that zero is sharp. The strongest peak of energy loss can lie far higher. Over 8 eV ε₁ often grazes zero, so the plasmon can be many eV wide, and another zero could have counted. Its energy hasn't been tested against measurement."], "values": {"unscreened_plasma_energy_of_free_electrons_eV": 2.59, "least_unscreened_plasma_energy_over_polarisations_eV": 1.73, "polarisation_of_plasmon_and_onset": "in the direction in which the crystal conducts best", "lowest_plasmon_eV": 17.26, "interband_onset_eV": null, "reflectance_percent": {"450 nm": 30, "550 nm": 31, "633 nm": 35, "650 nm": 35}, "permittivity_at_633_nm": {"ε1": 3.7, "ε2": 9.4}, "dip_in_reflectance": {"wavelength_nm": 490, "reflectance_percent": 29}, "interband_ε2": {"0.5 eV": 37, "0.75 eV": 11, "1 eV": 5.1, "1.25 eV": 6.2, "1.5 eV": 11, "2 eV": 9.1, "3 eV": 7.5, "5 eV": 8.4}, "colour_CIELAB": {"L*": 63, "a*": 4, "b*": 3, "C*": 4}, "sunlight_absorbed_by_an_opaque_piece_percent": 59, "daylight_through_a_10_nm_film_percent": 48, "width_of_hyperbolic_range_eV": 0.46, "absorption_of_a_small_sphere_in_water_um2_per_um3": {"400 to 700 nm": 14, "700 to 1350 nm": 11}, "mean_interband_ε2_from_800_to_2500_nm": 11}, "structure": {"cell": {"a": 17.505, "b": 3.949, "c": 8.048, "beta": 105.01}, "sites": [["Sc", "4i", 0.1534, 0, 0.5986], ["Sc", "4i", 0.1737, 0, 0.0612], ["Sc", "4i", 0.4929, 0, 0.2814], ["As", "4i", 0.3336, 0, 0.169], ["Te", "2a", 0, 0, 0], ["Te", "4i", 0.3324, 0, 0.6662], ["S", "2c", 0, 0, 0.5]], "relaxed_in": "r²SCAN", "starting_structure": "a calculated one from the Alexandria database"}, "ground_state": {"method": "r²SCAN", "program": "dft", "energy_above_hull_meV_per_atom": 46, "magnetic_order": "none"}, "notes_on_the_results": {"notes": ["The free electrons' plasma energy is 2.59 eV (3.2 along b, 2.6 at 48° from c and 1.7 at 33° from a). The plasmon is given for light polarised in the direction in which the crystal conducts best. That polarisation's ε₁ first rises through zero at 1.31 eV, but with an ε₂ of 6.1 that is too damped to count as a plasmon. The lowest zero that is sharp, or has little loss, is the plasmon at 17.26 eV.", "Up to 8 eV, the mean ε₂ of the transitions between bands has local peaks of 12 at 1.6 eV and 11 at 4.0 eV. For light polarised in the direction in which the crystal conducts best, the ε₂ of the transitions between bands is already over 1 at 0.3 eV, the lowest energy that is looked at, so no onset is given. A clear window, in which it stays under 1 just above the plasmon, is looked for only where the plasmon lies under 5 eV.", "At 633 nm, by axis, ε is 3.1 + 8.2i nearly perpendicular to the bc plane, 3.5 + 6.9i along b and 4.4 + 13i at 3° from c. Depending on the polarisation, the reflectance runs from 30 to 44%, a contrast of 15 points by the unrounded values.", "Between 0.5 and 5 eV, a small sphere of it in water absorbs with its most prominent peak at 1.20 eV, where its cross-section for each volume is 15 μm² per μm³ and ε is −2.4 + 5.6i for the polarisation that absorbs most. By 5 eV that cross-section has risen further, to 51. The sphere's plasmon needs ε₁ near −3.5 and a small ε₂.", "From 0.69 eV to 1.15 eV the crystal is hyperbolic: ε₁ is negative for one polarisation and positive for another, and in both larger in size than ε₂. The loss matters least at 0.84 eV, where ε is −22 + 8.7i along b and 10 + 3.8i at 34° from c. Its lower end is set by the positive ε₁, and just beyond it ε is 4.8 + 5.0i at 34° from c. Its upper end is set by the negative ε₁, and just beyond it ε is −5.6 + 5.8i at 50° from a."]}, "run_times": {"this_property": ["r²SCAN single point with independent-particle optics (12 atoms, 240 k-points, 120-point k-mesh for the optics, 182 bands, k·p interpolation between the k-points): 51 s on 16 vCPUs (AMD EPYC)."]}}